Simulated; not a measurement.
{"step": "chd* → cyclo[CH2CHCHCHCHCH]* + H*", "covered_by": "(EtCp)*, 3 in the cell, or 1.9 a nm²", "abbreviations": {"EtCp": "ethylcyclopentadienyl, C7H9", "chd": "1,3-cyclohexadiene, C6H8"}, "face": "Rh(111)", "about": "Part of a network of reactions for the thermal atomic layer deposition of Rh on itself. The slab was cut from the crystal at rev-vdW-DF2's lattice (a = 3.811 Å), and is 6.6 Å thick, with its lowest 50% of atoms held. In rev-vdW-DF2's tests of this slab with Cl, CO and an adatom, a finer k-mesh than the energies' moved an energy of adsorption by up to 0.01 eV (0.6%), a wider cell (where the site was the same) by 0.04 eV (2.1%), and more held layers by 0.06 eV (3.0%), where the percentages are of those energies' mean size. The clean slab has no moment in rev-vdW-DF2, but r²SCAN+rVV10 has a magnetic state that is 3 meV an atom lower, which isn't used.", "method": "Plane-wave PAW DFT in our DFT code. rev-vdW-DF2 made the structures and vibrations, from starts that learned potentials proposed, and r²SCAN+rVV10, optB88-vdW and RPBE are single points on those structures. optB88-vdW is close kin to rev-vdW-DF2, so their agreement shows little. RPBE has no dispersion, so it binds large fragments too weakly, to the slab and to each other. A star marks what is adsorbed. Energies are electronic, with no zero-point energy unless they say so. PET-MAD ran with D3 dispersion. The slab is Rh100, with its lowest 50 atoms held, in a cell of 1.57 nm² by 25 Å, with a dipole correction. Its k-mesh is 2×2 shifted for structures and 3×3 for energies, which are extrapolated from a Gaussian smearing of 0.2 eV. Each energy had a search for lower electronic states. rev-vdW-DF2's also tested for a magnet, and the other methods have spin only where it found one. In a bond or a structure the slab's atoms are marked (s) and the layer's (l), and z is from the slab's highest atom under the layer alone. Atoms count as bonded within 1.22 times the sum of their covalent radii plus 0.1 Å, and hollows of different stacking aren't told apart. Wavenumbers are with the slab held still, so by the reduced mass the stretch of a bond to one of its atoms is too low, by up to about half where that atom is much the lighter. The layer is held still too, so the stretch of a heavy atom's bond to one of its light atoms can be several times too low. The layer's copies are spectators, and whatever the equation names is added to them. Every structure has that same count, which stay whole on the slab but are arranged anew, and its energy is taken against the layer alone, as its own search arranged it, which needn't be the lowest way. What is added can squeeze the spectators into the rest of a small cell, which can cost more than on a wide face at this coverage. Only a metal atom that is added, bare or in a complex, may bond to spectators, and not if one of its ligands is their like. Any other bond to one counts as another species, and so as another step. Whether such a layer would form, or last at a process's temperature, isn't tested here. Each reactant and product is at its lowest found, in a cell of its own with the whole layer.", "the_layer_alone_in_rev-vdW-DF2": {"copies_by_their_bonds": {"C to 1 Rh (×5)": 3}}, "search": "The learned potential PET-MAD began 18 scans and 40 guesses with the bonds half made, tried tops in 80 further arrangements of the spectators, and refined the lowest. DFT tried 3 of its lowest paths, and a lower one may exist. Moves between sites, of the spectators too, are taken to be faster than the step.", "known_errors": ["Against 15 barriers of small molecules on Ru, Rh, Ir and NiAl, derived from measurements (three are those of functionals that match molecular beams, one of them RPBE), the mean absolute error was 0.41 eV (46% of the mean size) in rev-vdW-DF2, 0.50 (55%) in r²SCAN+rVV10, 0.35 (39%) in optB88-vdW and 0.16 (18%) in RPBE. On average rev-vdW-DF2 put the 7 from the gas 0.56 eV (77%) too low, the 5 splittings on the surface 0.29 eV (31%) too low and the 3 recombinations 0.28 eV (22%) too high. In rev-vdW-DF2, 29 differences between them of over 0.2 eV (0.87 on average) were 58% off, and 86% had the right sign. So rev-vdW-DF2 missed our pass mark (0.2 eV and 25%, with differences under 50% off and 85% right in sign). RPBE met it. Trends between faces are barely tested. No measured case had a halogen, a precursor or a large ligand, or was on Mo or a silicide.", "That check is of clean faces. Among spectators only two values were checked, water's binding among O on Ru and CO's barrier to burning among O on Rh (with 0.44 of a layer, against the measured 0.5), and the mean absolute error was 0.18 eV (20% of the mean size) in rev-vdW-DF2, 0.33 (37%) in r²SCAN+rVV10, 0.18 (21%) in optB88-vdW and 0.27 (30%) in RPBE. These are too few for a pass.", "A lower arrangement may exist. A fragment that is no step's reactant has seldom had such a start.", "Of 161 random states and tops on covered faces, a search twice as long from another seed found one lower by over 0.1 eV for 29 (18%), by 1.12 eV at most, and only a higher one for 25. It found one for 1 of the 2 that had none.", "In 14 random cases with no spin in the narrower cells, VASP's r²SCAN+rVV10 gave the saddles' heights over their two ends within 0.008 eV of this program's on average (1.0% of their mean size), and 0.04 eV at worst."], "outcome": "The top is a saddle that was converged on DFT's forces, with a negative curvature along its mode. DFT relaxations from its two sides gave the structures before and after it. Those could stop at 0.05 eV/Å, so either may be a shelf and no true minimum.", "top_above_the_reactants_eV": {"covered": {"rev-vdW-DF2": 0.35, "r²SCAN+rVV10": 0.3, "optB88-vdW": 0.45, "RPBE": 0.62, "range": "0.32 eV, 74% of their mean size (0.15 eV without RPBE)"}, "clean": {"rev-vdW-DF2": 0.29, "r²SCAN+rVV10": 0.28, "optB88-vdW": 0.32, "RPBE": 0.31}}, "top_above_the_free_molecule_eV": {"covered": {"rev-vdW-DF2": -1.7, "r²SCAN+rVV10": -2.06, "optB88-vdW": -1.57, "RPBE": 0.23, "range": "2.29 eV, 165% of their mean size (0.49 eV without RPBE)", "signs": "differ, but only by RPBE's"}, "clean": {"rev-vdW-DF2": -2.11, "r²SCAN+rVV10": -2.53, "optB88-vdW": -1.98, "RPBE": -0.39}}, "rise_of_the_top_from_the_clean_face_eV": {"rev-vdW-DF2": 0.4, "r²SCAN+rVV10": 0.47, "optB88-vdW": 0.41, "RPBE": 0.62, "range": "0.22 eV, 46% of their mean size (0.07 eV without RPBE)", "signs": "agree"}, "rates": {"about": "By transition-state theory, at kT/h over the highest in free energy of the top and the two sides, with no tunnelling, diffusion or count of equivalent paths. Where two fragments meet, a constant is per site, and is to be multiplied by both coverages. The adsorbate's atoms vibrate harmonically on a rigid slab, with imaginary modes and those under 50 cm⁻¹ raised to that, which understates the entropy of what is loosely bound. They leave out the layer's own vibrations and the entropy of its arrangements. The products apart have no energy here, so no rise to them is counted.", "°C": [200, 300, 400], "forward": {"rev-vdW-DF2_zero_point_change_to_the_top_eV": -0.12, "rev-vdW-DF2_prefactor_over_the_top_at_300_°C_per_s": "8.1e+12", "log10_rate_constant_per_s": {"rev-vdW-DF2": [10.4, 10.9, 11.2], "r²SCAN+rVV10": [11.0, 11.4, 11.7], "optB88-vdW": [9.3, 10.0, 10.5], "RPBE": [7.5, 8.5, 9.2], "range": [3.5, 2.9, 2.5], "range_without_RPBE": [1.7, 1.4, 1.2]}}, "from_the_gas": {"about": "Of an ideal gas that is trapped at every collision, and then either leaves or takes this step, on 15 sites a nm². It assumes a free way to where the path begins, which may be a ready hole in the layer, so the real chance may be orders of magnitude lower.", "collisions_per_site_and_s_at_10_Pa": [9000.0, 8200.0, 7600.0], "log10_chance_per_collision_if_the_way_in_is_free": {"rev-vdW-DF2": [0.0, 0.0, 0.0], "r²SCAN+rVV10": [0.0, 0.0, 0.0], "optB88-vdW": [0.0, 0.0, 0.0], "RPBE": [-6.9, -6.6, -6.4], "range": [6.9, 6.6, 6.4], "range_without_RPBE": [0.0, 0.0, 0.0]}}}, "in_rev-vdW-DF2": {"apart": {"chd*": "C to 1 Rh (×4)", "H*": "H to 3 Rh"}, "along_the_path": {"before": {"eV_against_the_top_on_the_structures_mesh": -0.35, "parting_C7–H8_Å": 1.1, "bonded": "C to 1 Rh (×4)"}, "top": {"eV_against_the_top_on_the_structures_mesh": 0.0, "parting_C7–H8_Å": 1.33, "bonded": "C to 1 Rh (×5); H to 1 Rh"}, "after": {"eV_against_the_top_on_the_structures_mesh": -0.46, "parting_C7–H8_Å": 2.19, "bonded": "C to 1 Rh (×5); H to 3 Rh"}}, "at_the_top": {"bonds_to_the_slab_Å": {"C1–Rh(s)": [2.29], "C3–Rh(s)": [2.12], "C5–Rh(s)": [2.16], "C7–Rh(s)": [2.3], "H8–Rh(s)": [1.77], "C13–Rh(s)": [2.13]}, "own_bonds_Å": {"C1–C3": 1.46, "C3–C5": 1.46, "C5–C7": 1.47, "C7–H8": 1.33, "C7–C10": 1.53, "C1–C13": 1.43, "C10–C13": 1.51}, "bader_charge_e": -0.2, "bader_charges_e": {"C1": -0.09, "C3": -0.07, "C5": -0.08, "C7": -0.06, "C10": 0.06, "C13": -0.07}, "work_function_eV": {"the_layer_alone": 3.77, "with_it": 3.56}, "wavenumbers_cm-1": "314i 109 112 136 214 305 353 405 505 528 537 628 675 746 789 819 830 882 905 914 946 977 1047 1106 1114 1141 1172 1244 1285 1325 1350 1359 1391 1411 1534 2853 2921 2967 2969 2996 3009 3025", "to_the_nearest_spectators_Å": ["H14–H(l) 1.98", "H2–H(l) 2.15", "H12–H(l) 2.18"], "structure_Å": "C1 0.00 0.00 1.90; H2 1.01 -0.41 2.06; C3 -0.11 1.45 1.88; H4 0.69 2.03 2.36; C5 -1.46 2.02 1.93; H6 -1.52 3.08 2.21; C7 -2.64 1.19 2.22; H8 -3.44 0.95 1.18; H9 -3.40 1.73 2.80; C10 -2.36 -0.22 2.73; H11 -2.22 -0.16 3.83; H12 -3.24 -0.87 2.56; C13 -1.14 -0.84 2.10; H14 -0.92 -1.86 2.44; Rh(s) -0.98 -0.76 -0.02; Rh(s) 0.35 1.63 -0.18; Rh(s) -2.34 1.66 -0.01; H(l) -2.15 -3.40 2.24; H(l) 1.93 -2.33 2.36; H(l) -5.28 -0.13 2.39"}}, "notes": ["Some of the clean face's values are from a cell of another width.", "On the clean face, the saddle's mode hardly changes the reacting C–H distance, so it's mainly another motion, such as a turn, a slide or an approach to the slab."], "doubts": ["The barrier to getting through the layer from the gas has no estimate here, and may be what limits this step."], "run_times": ["a search for a fragment's layers with the learned potential PET-MAD (196 atoms): 5,414 s on 16 vCPUs (AMD EPYC).", "anneals by molecular dynamics, and relaxations with a learned potential, and not DFT (148 atoms): 151 s on one shared H100.", "relaxations with a learned potential, and not DFT (148 atoms): 2 s on one shared H100.", "rev-vdW-DF2 relaxation of a slab in our DFT code, 4 runs (148 atoms): 280 to 813 s each on 16 vCPUs (AMD EPYC).", "rev-vdW-DF2 single point on a slab in our DFT code, with a search for lower electronic states, 4 runs (148 to 162 atoms): 108 to 1,848 s each on 16 vCPUs (AMD EPYC, Intel Xeon).", "a search for a fragment's poses with the learned potential PET-MAD (114 atoms): 579 s on 16 vCPUs (AMD EPYC).", "a search for a step's saddles with the learned potential PET-MAD, 2 runs (114 to 162 atoms): 779 to 2,212 s each on 16 vCPUs (AMD EPYC, Intel Xeon).", "a search for a fragment's poses among spectators with the learned potential PET-MAD (162 atoms): 592 s on 16 vCPUs (AMD EPYC).", "rev-vdW-DF2 search for a saddle and its ends in our DFT code, with the learned potential PET-MAD choosing the steps (162 atoms): 2,096 s on 16 vCPUs (Intel Xeon).", "r²SCAN+rVV10 single point on a slab in our DFT code, with a search for lower electronic states, 2 runs (148 to 162 atoms): 382 to 562 s each on 16 vCPUs (AMD EPYC).", "optB88-vdW single point on a slab in our DFT code, with a search for lower electronic states, 2 runs (148 to 162 atoms): 137 to 185 s each on 16 vCPUs (AMD EPYC).", "RPBE single point on a slab in our DFT code, with a search for lower electronic states, 2 runs (148 to 162 atoms): 94 to 149 s each on 16 vCPUs (AMD EPYC).", "rev-vdW-DF2 force constants of an adsorbate by finite differences in our DFT code, 3 runs (162 atoms): 935 to 2,493 s each on 16 vCPUs (AMD EPYC, Intel Xeon)."]}